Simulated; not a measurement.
{"material": "amorphous SiO₂/largely crystalline HfO₂ with an oxide layer of 75% Ti and 25% Nb", "family": "dipole layers between amorphous silica and largely crystalline hafnia", "design": {"dopant": "Ti", "codopant": "Nb", "share": 25}, "added_cations_1e14_per_cm2": {"Nb": 1.81, "Ti": 5.44}, "method": "Learned potentials made this structure. NEP89 quenched the two films, and PET-MAD relaxed them, and then, with every mass set to 25 u, melted the middle of the stack at 5000 K, held it at 3200 K for 4.5 ps, cooled it to 1400 K in 9 ps and then to 100 K, and relaxed it. r²SCAN at 500 eV (PAW, Γ point, dipole correction) then relaxed it for up to 12 steps, towards 0.12 eV/Å. Atoms tagged 0 stayed where the potentials put them, and those tagged 2 moved as one body. The undoped stacks' and crystalline oxides' values were calculated beforehand in the DFT code, with the same PAW files. A threshold shift is the vacuum step of a blank, which is the same stack with a layer of HfO₂, less this stack's.", "check_against_measurements": "This method missed its check: for six elements, differences between mean shifts were 0.32 V off, where 0.25 was allowed and predicting no change gives 0.44. That supports a large change's direction, and not its size. The other quantities are unchecked. No measured shift was compared for Nb. Measured with Ti alone, in other stacks: about +0.25 V for 1 nm of its oxide (Maeng et al., Applied Physics Letters 96, 082905, 2010).", "limits": "There is no silicon channel, gate metal or fixed charge, and the layer was put at the interface by hand. The potentials have no explicit long-range electrostatics. PET-MAD's energies favour large dipoles more than r²SCAN's do, so it probably exaggerates differences between layers. The slab's free faces can set its gap. The melt's height is fixed by an assumed volume for each oxide, which the added thickness mostly repeats.", "note": "This is one small glass. Its step scatters from glass to glass by 0.6 to 1.2 V, depending on the layer, so only the mean of many is a prediction. A state's shares are as the DFT code divides it among the atoms, and another division would give other shares.", "zero_of_the_shifts": "The blank only adds HfO₂ to HfO₂, which should shift nothing, yet its vacuum step lies 0.26 ± 0.05 V from that of the stack with no layer, for an unknown cause. So the zero of these shifts is unsure by about that much, and those from the blank were mostly more negative than the measured ones. This layer's mean shift is negative from the blank and positive from the stack with no layer, so the calculation doesn't show which way it moves a threshold.", "threshold_shift_of_all_cells_V": {"mean": -0.107, "standard_error": 0.066, "cells": 125, "mean_from_the_stack_with_no_layer": 0.155}, "r2SCAN": {"vacuum_step_hafnia_less_silica_eV": -0.938, "slab_gap_eV": 3.205, "highest_filled_state_shares": {"O": 0.95, "Si": 0.0, "Hf": 0.04, "Nb": 0.0, "Ti": 0.0}, "lowest_empty_state_shares": {"O": 0.23, "Si": 0.0, "Hf": 0.03, "Nb": 0.05, "Ti": 0.68}, "threshold_shift_V": -0.207, "largest_force_left_eV_per_angstrom": 0.092, "dopants": {"Nb": {"effective_coordination_number": 4.12, "oxygen_bond_angstrom": 1.867, "share_of_its_oxygens_on_Si": 0.56, "share_of_its_oxygens_on_Hf": 0.11}, "Ti": {"effective_coordination_number": 4.01, "oxygen_bond_angstrom": 1.837, "share_of_its_oxygens_on_Si": 0.27, "share_of_its_oxygens_on_Hf": 0.41}}, "Si_O_Si_bridges": 43, "oxygens_on_one_Si": 10, "O_O_bonds": 0}, "structure_from_the_learned_potentials": {"cell_angstrom": [10.5, 10.5, 29.0], "elements": "O O O O O O O O O Si O O Si Si O Si Si Si O O O O O O O Si O O O O O Si O O O O O O O O O O Si Si Si O Si O O O Si O O O Si Si O O Si Si Si O Si O Si Si O O Si O Si Si O Hf O O Hf Hf Hf O O Hf Hf O O O O Hf O O O O Hf Hf Hf Hf Hf O O O O Hf Hf O O O Hf O Hf O O O Hf Hf O O Hf O O Hf O Hf O O O Hf Hf O O O O O O Hf O O O O O O O O O O Nb Nb O O Ti O Ti O Ti O Ti O Ti O O O O O Ti O O O O O O", "tags": "0110111011010100010100100010011100100001110011011111110100010000010011112111221212211112112211111122211222221222112122222212122111112212221211111111111111111111111111111", "positions_angstrom": [[2.528, 2.356, 7.762], [2.356, 9.84, 14.103], [9.64, 0.958, 10.285], [9.384, 2.866, 5.49], [0.934, 2.992, 12.886], [9.51, 3.675, 11.166], [4.078, 5.595, 16.912], [5.701, 1.542, 8.148], [3.364, 3.184, 11.874], [2.25, 8.662, 9.491], [9.777, 0.232, 5.759], [1.871, 8.022, 10.952], [1.121, 2.605, 8.536], [8.764, 2.252, 10.826], [4.651, 5.591, 5.22], [5.046, 5.304, 8.374], [5.757, 1.38, 6.535], [10.157, 10.033, 9.644], [10.267, 6.33, 7.575], [8.117, 1.87, 12.23], [6.161, 8.542, 7.877], [0.676, 4.146, 8.38], [9.273, 2.92, 14.536], [8.3, 8.687, 6.208], [2.06, 7.514, 8.36], [2.782, 2.344, 6.144], [2.122, 0.855, 12.028], [6.246, 7.569, 5.434], [6.214, 5.723, 7.342], [9.895, 8.82, 10.722], [1.275, 9.969, 9.33], [9.23, 5.294, 11.213], [2.756, 3.814, 5.456], [6.211, 10.37, 6.06], [5.593, 1.296, 10.679], [10.495, 1.789, 7.695], [9.468, 9.701, 8.214], [2.093, 6.323, 6.051], [4.251, 1.66, 5.922], [3.791, 9.07, 9.252], [1.397, 2.465, 10.143], [5.982, 9.014, 10.414], [6.706, 8.83, 6.38], [8.045, 3.649, 6.076], [3.203, 0.281, 13.103], [4.387, 10.076, 12.284], [3.29, 5.213, 6.038], [7.764, 5.136, 15.15], [7.625, 2.57, 9.722], [4.929, 6.662, 9.309], [1.916, 2.441, 11.688], [5.427, 3.929, 9.279], [6.969, 10.116, 12.416], [10.468, 6.273, 11.649], [1.117, 7.121, 7.089], [5.723, 10.294, 11.386], [1.428, 1.684, 5.495], [7.371, 4.934, 5.248], [9.78, 4.975, 8.341], [0.374, 2.871, 14.439], [6.162, 5.963, 5.737], [6.855, 2.518, 6.099], [9.676, 9.382, 6.643], [8.59, 4.231, 7.516], [10.389, 1.69, 6.063], [5.225, 8.279, 9.178], [3.717, 4.89, 7.568], [0.492, 8.458, 6.398], [7.879, 0.647, 13.258], [9.018, 5.566, 9.64], [6.028, 2.39, 9.48], [0.384, 7.855, 11.625], [3.574, 9.059, 23.78], [3.421, 4.096, 18.176], [0.056, 2.746, 20.158], [5.327, 3.663, 18.578], [1.825, 2.658, 23.35], [1.826, 7.907, 23.348], [0.028, 4.174, 18.717], [7.077, 6.618, 23.716], [3.48, 2.739, 19.845], [3.574, 5.243, 22.25], [5.325, 7.906, 23.348], [0.143, 0.19, 20.016], [8.799, 0.144, 18.162], [3.652, 10.193, 16.461], [7.076, 5.49, 20.069], [0.079, 10.493, 22.249], [0.092, 5.563, 20.174], [9.971, 6.578, 15.926], [0.073, 3.808, 23.774], [5.324, 9.373, 21.96], [1.784, 1.629, 19.666], [5.326, 1.868, 19.706], [5.418, 6.843, 19.47], [0.132, 9.547, 18.214], [7.258, 4.142, 18.266], [7.178, 0.234, 20.19], [0.076, 6.619, 23.716], [3.576, 1.368, 23.722], [1.826, 4.122, 21.958], [7.03, 9.59, 18.56], [3.704, 9.539, 18.39], [8.827, 9.377, 21.956], [1.827, 1.396, 21.768], [8.828, 6.648, 21.762], [8.825, 2.656, 23.343], [0.076, 9.06, 23.774], [8.873, 1.569, 19.659], [7.072, 3.807, 23.769], [5.322, 1.394, 21.762], [7.076, 1.367, 23.713], [8.775, 6.89, 19.672], [1.9, 6.969, 19.583], [5.325, 6.645, 21.765], [3.523, 4.424, 14.443], [5.323, 2.657, 23.343], [8.824, 4.125, 21.955], [8.831, 1.397, 21.76], [0.075, 5.242, 22.248], [1.828, 6.644, 21.765], [7.075, 10.491, 22.247], [1.612, 3.129, 18.213], [3.575, 3.81, 23.776], [3.566, 2.509, 16.764], [7.074, 5.242, 22.248], [3.575, 10.492, 22.254], [9.005, 5.535, 18.112], [3.741, 1.501, 14.087], [5.468, 0.432, 18.323], [1.467, 5.661, 17.889], [3.454, 0.22, 20.053], [1.828, 9.371, 21.956], [8.826, 7.909, 23.344], [1.934, 8.444, 18.148], [3.575, 6.617, 23.72], [0.076, 1.368, 23.72], [5.323, 4.124, 21.954], [1.672, 0.525, 17.89], [7.076, 9.058, 23.773], [7.188, 2.728, 19.835], [6.681, 6.108, 17.559], [9.018, 2.993, 18.145], [8.52, 8.141, 17.787], [0.434, 9.851, 14.379], [7.138, 6.248, 13.867], [2.296, 6.808, 15.153], [6.069, 3.658, 13.623], [3.921, 6.015, 15.202], [0.977, 1.417, 15.021], [1.031, 5.831, 16.022], [7.07, 8.054, 19.936], [7.436, 3.022, 14.883], [7.981, 5.757, 12.173], [8.182, 6.743, 16.603], [5.388, 8.377, 18.058], [4.323, 3.199, 13.464], [3.699, 7.962, 19.853], [0.33, 8.365, 13.165], [10.466, 8.024, 19.602], [5.31, 6.542, 14.028], [6.92, 3.152, 16.527], [2.704, 1.126, 16.17], [7.698, 7.652, 14.923], [9.332, 0.046, 13.667], [0.909, 4.118, 15.367], [3.513, 5.502, 19.814], [0.136, 9.383, 16.077], [7.117, 1.228, 14.54]]}, "structure_after_r2SCAN": {"cell_angstrom": [10.5, 10.5, 29.0], "elements": "O O O O O O O O O Si O O Si Si O Si Si Si O O O O O O O Si O O O O O Si O O O O O O O O O O Si Si Si O Si O O O Si O O O Si Si O O Si Si Si O Si O Si Si O O Si O Si Si O Hf O O Hf Hf Hf O O Hf Hf O O O O Hf O O O O Hf Hf Hf Hf Hf O O O O Hf Hf O O O Hf O Hf O O O Hf Hf O O Hf O O Hf O Hf O O O Hf Hf O O O O O O Hf O O O O O O O O O O Nb Nb O O Ti O Ti O Ti O Ti O Ti O O O O O Ti O O O O O O", "tags": "0110111011010100010100100010011100100001110011011111110100010000010011112111221212211112112211111122211222221222112122222212122111112212221211111111111111111111111111111", "positions_angstrom": [[2.528, 2.356, 7.762], [2.468, 9.659, 13.958], [9.665, 0.883, 10.281], [9.384, 2.866, 5.49], [1.067, 2.89, 12.812], [9.616, 3.604, 11.076], [4.288, 5.374, 16.636], [5.701, 1.542, 8.148], [3.492, 3.002, 11.715], [2.293, 8.664, 9.47], [9.777, 0.232, 5.759], [1.971, 8.012, 10.932], [1.121, 2.605, 8.536], [8.817, 2.203, 10.784], [4.651, 5.591, 5.22], [5.046, 5.304, 8.374], [5.757, 1.38, 6.535], [10.194, 9.976, 9.631], [10.267, 6.33, 7.575], [8.184, 1.85, 12.204], [6.161, 8.542, 7.877], [0.676, 4.146, 8.38], [9.418, 2.782, 14.438], [8.3, 8.687, 6.208], [2.06, 7.514, 8.36], [2.782, 2.344, 6.144], [2.189, 0.718, 11.922], [6.246, 7.569, 5.434], [6.214, 5.723, 7.342], [9.969, 8.713, 10.657], [1.306, 9.955, 9.301], [9.354, 5.218, 11.151], [2.756, 3.814, 5.456], [6.211, 10.37, 6.06], [5.663, 1.266, 10.664], [10.495, 1.789, 7.695], [9.468, 9.701, 8.214], [2.093, 6.323, 6.051], [4.251, 1.66, 5.922], [3.829, 9.078, 9.22], [1.404, 2.393, 10.113], [6.063, 8.964, 10.352], [6.706, 8.83, 6.38], [8.045, 3.649, 6.076], [3.286, 0.131, 12.972], [4.487, 9.947, 12.175], [3.29, 5.213, 6.038], [7.836, 5.001, 15.003], [7.669, 2.539, 9.693], [4.92, 6.651, 9.311], [2.014, 2.318, 11.611], [5.464, 3.926, 9.267], [7.095, 10.054, 12.293], [10.632, 6.163, 11.512], [1.117, 7.121, 7.089], [5.822, 10.244, 11.312], [1.428, 1.684, 5.495], [7.371, 4.934, 5.248], [9.78, 4.975, 8.341], [0.515, 2.712, 14.356], [6.162, 5.963, 5.737], [6.855, 2.518, 6.099], [9.676, 9.382, 6.643], [8.59, 4.231, 7.516], [10.389, 1.69, 6.063], [5.24, 8.257, 9.163], [3.717, 4.89, 7.568], [0.492, 8.458, 6.398], [8.004, 0.554, 13.164], [9.002, 5.551, 9.622], [6.065, 2.383, 9.471], [0.477, 7.759, 11.55], [3.848, 8.818, 23.535], [3.7, 3.879, 17.943], [0.318, 2.523, 19.9], [5.582, 3.451, 18.39], [2.098, 2.418, 23.105], [2.099, 7.666, 23.102], [0.282, 3.943, 18.456], [7.35, 6.377, 23.471], [3.739, 2.527, 19.629], [3.848, 5.002, 22.004], [5.599, 7.666, 23.103], [0.414, -0.034, 19.794], [9.069, -0.078, 17.936], [3.892, 9.99, 16.22], [7.363, 5.262, 19.856], [0.352, 10.253, 22.004], [0.344, 5.32, 19.924], [10.11, 6.408, 15.665], [0.346, 3.568, 23.528], [5.597, 9.133, 21.715], [2.056, 1.422, 19.434], [5.576, 1.636, 19.477], [5.697, 6.642, 19.243], [0.4, 9.33, 18.032], [7.511, 3.919, 18.104], [7.436, 0.012, 19.944], [0.349, 6.379, 23.471], [3.85, 1.128, 23.477], [2.099, 3.882, 21.713], [7.29, 9.381, 18.315], [3.98, 9.319, 18.146], [9.101, 9.137, 21.711], [2.101, 1.155, 21.523], [9.102, 6.408, 21.517], [9.098, 2.416, 23.098], [0.35, 8.82, 23.529], [9.132, 1.345, 19.421], [7.346, 3.566, 23.524], [5.595, 1.154, 21.517], [7.35, 1.127, 23.468], [9.036, 6.665, 19.446], [2.164, 6.755, 19.346], [5.598, 6.405, 21.52], [3.573, 4.238, 14.223], [5.597, 2.416, 23.098], [9.098, 3.885, 21.71], [9.104, 1.157, 21.515], [0.348, 5.002, 22.003], [2.101, 6.404, 21.52], [7.349, 10.25, 22.002], [1.892, 2.93, 17.988], [3.849, 3.569, 23.531], [3.864, 2.276, 16.558], [7.348, 5.002, 22.003], [3.849, 10.251, 22.008], [9.238, 5.313, 17.861], [3.844, 1.341, 13.942], [5.728, 0.224, 18.076], [1.674, 5.494, 17.659], [3.731, 0.005, 19.806], [2.102, 9.13, 21.711], [9.1, 7.669, 23.099], [2.194, 8.237, 17.917], [3.848, 6.377, 23.475], [0.349, 1.127, 23.475], [5.596, 3.883, 21.708], [1.918, 0.321, 17.664], [7.349, 8.818, 23.528], [7.447, 2.5, 19.627], [6.886, 5.91, 17.441], [9.26, 2.764, 17.912], [8.773, 7.913, 17.595], [0.549, 9.732, 14.252], [7.225, 6.148, 13.744], [2.424, 6.645, 14.938], [6.173, 3.522, 13.479], [4.032, 5.829, 14.957], [1.118, 1.248, 14.882], [1.178, 5.684, 15.838], [7.334, 7.843, 19.705], [7.568, 2.876, 14.722], [8.138, 5.671, 12.12], [8.365, 6.538, 16.428], [5.652, 8.172, 17.816], [4.451, 3.031, 13.305], [3.965, 7.749, 19.606], [0.385, 8.219, 13.092], [10.732, 7.792, 19.386], [5.39, 6.416, 13.807], [7.091, 2.981, 16.362], [2.941, 0.93, 15.972], [7.786, 7.523, 14.812], [9.461, -0.048, 13.512], [1.057, 3.924, 15.314], [3.774, 5.288, 19.548], [0.287, 9.181, 15.918], [7.232, 1.064, 14.466]]}, "run_times": ["melt and quench of 2 cells with the learned potential PET-MAD, 64 runs (169 atoms): 2,472 to 5,498 s each on 4 vCPUs (AMD EPYC, Intel Xeon).", "r²SCAN relaxation, 127 runs (169 atoms): 113 to 826 s each on 16 vCPUs (AMD EPYC, Intel Xeon).", "HSE06 single point, 4 runs (169 atoms): 507 to 950 s each on 16 vCPUs (AMD EPYC, Intel Xeon)."]}